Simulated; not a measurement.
{"formula": "CsNa2Ge17", "space_group": "Fd-3m", "property": "Bader charges", "method": {"name": "r²SCAN, with Bader's analysis of the density", "program": "our DFT code", "known_error": "In our tests on over 100 crystals, our DFT code's and VASP's mean charges of an element differed by 0.01 e in the median, and by about 0.3 e at most, in perchlorates, where our DFT code's match a calculation with all the electrons."}, "notes": ["Sites are numbered by element in the order of the structure's list, and are given only where an element's atoms differ by 0.05 e or more.", "A Bader charge is not an oxidation state: in a salt it's usually smaller, and in an alloy it also counts how the atoms share the space.", "Our own script averages the atoms' charges, and gives any maximum of the density on a bond between two like atoms of a non-metal or metalloid to those atoms.", "Electrons between the atoms, as in an electride, count as an atom's unless the density has a maximum there."], "structure": {"origin_choice": 2, "cell": {"a": 15.565}, "sites": [["Cs", "8a", 0.125, 0.125, 0.125], ["Na", "16d", 0.5, 0.5, 0.5], ["Ge", "8b", 0.375, 0.375, 0.375], ["Ge", "32e", 0.2826, 0.2826, 0.2826], ["Ge", "96g", 0.0678, 0.0678, 0.8699]], "relaxed_in": "r²SCAN", "starting_structure": "a measured one from the Crystallography Open Database"}, "values": {"mean_charges_e": {"Cs": 0.78, "Na": 0.83, "Ge": -0.14}, "charges_of_unlike_sites_e": {"Ge1": -0.23, "Ge2": -0.17, "Ge3": -0.13}, "mean_basin_volumes_Å3": {"Cs": 39.6, "Na": 10.7, "Ge": 24.1}}, "ground_state": {"method": "r²SCAN", "program": "our DFT code", "energy_above_hull_meV_per_atom": 3, "magnetic_order": "none"}, "notes_on_the_results": {"notes": ["The remaining notes are on the crystal's structure and ground state.", "The ground state's Fermi level lies about 1.4 eV above a gap of about 0.4 eV, with 6 electrons between them for every 40 atoms."]}, "run_times": {"this_property": ["Our DFT code, r²SCAN single point with Bader charges (40 atoms, 5×5×5 k-mesh): 23 s on 16 vCPUs (AMD EPYC)."]}}